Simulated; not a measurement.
{"formula": "Rb2AgRhF6", "space_group": "Fm-3m", "property": "elastic stiffness", "method": {"name": "r²SCAN, from the stresses under strains of about 1% with the atoms relaxed, at 0 K", "program": "dft", "known_error": "In our tests of r²SCAN on semiconductors and insulators without moments, the bulk modulus was typically 6% from the measured one (167 crystals), and the shear modulus 4%, mostly too high (57)."}, "notes": ["The constants are the independent ones, in Voigt's notation.", "The first three moduli are a polycrystal's, as Hill's means of Reuss's and Voigt's bounds, and they give the sound speeds and the Debye temperature. The hydrostatic bulk modulus is a single crystal's, in the limit of zero pressure. The minimum conductivity is Cahill's estimate of what vibrations alone would carry in the same solid fully disordered, at high temperature, and isn't the crystal's.", "An elastically stable crystal can still have unstable vibrations.", "The remaining notes are on the crystal's structure and ground state.", "r²SCAN puts Cu's and Ag's filled d levels too high, so such a compound's gap is typically 1 to 2 eV too narrow, and can close."], "values": {"bulk_modulus_GPa": 57.1, "shear_modulus_GPa": 18.3, "young_modulus_GPa": 49.7, "poisson_ratio": 0.35, "elastically_stable": true, "elastic_constants_GPa": {"C11": 98.2, "C12": 36.5, "C44": 12.8}, "density_g_per_cm3": 5.04, "hydrostatic_bulk_modulus_GPa": 57.1, "bulk_modulus_bounds_GPa": [57.1, 57.1], "shear_modulus_bounds_GPa": [16.7, 20.0], "universal_anisotropy_index": 1.0, "bulk_over_shear_modulus": 3.11, "young_moduli_along_x_y_z_GPa": [78.4, 78.4, 78.4], "linear_compressibilities_along_x_y_z_per_TPa": [5.84, 5.84, 5.84], "longitudinal_sound_speed_km_per_s": 4.02, "transverse_sound_speed_km_per_s": 1.91, "mean_sound_speed_km_per_s": 2.15, "debye_temperature_K": 252, "minimum_lattice_thermal_conductivity_W_per_m_K": 0.68}, "structure": {"cell": {"a": 8.677}, "sites": [["Rb", "8c", 0.25, 0.25, 0.25], ["Ag", "4a", 0, 0, 0], ["Rh", "4b", 0.5, 0.5, 0.5], ["F", "24e", 0.2703, 0, 0]], "relaxed_in": "r²SCAN", "starting_structure": "a calculated one from the Materials Project"}, "ground_state": {"method": "r²SCAN", "program": "dft", "energy_above_hull_meV_per_atom": 0, "magnetic_order": "none"}, "run_times": {"this_property": ["r²SCAN relaxation in a fixed cell for the elastic constants, 3 runs (10 atoms, 5×5×5 k-mesh): from 8 s (1 step) to 24 s (3 steps) on 4 vCPUs (Intel Xeon), summing to 45 s."]}}